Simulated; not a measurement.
{"material": "amorphous SiO₂ on monolayer MoTe₂", "family": "amorphous insulators on monolayer channels", "design": {"channel": "MoTe2", "host": "Si", "guest": null, "share": 0.2, "nitrogen": 0}, "what": "one periodic stack of amorphous SiO₂ and monolayer MoTe₂, with two interfaces", "formula": "Mo12H8O110Si53Te24", "method": "A stack is periodic, with one perfect trigonal prismatic sheet of 12 formula units between the two faces of a film of the insulator. The film was melted and quenched alone by the learned potential PET-MAD, with every mass set to 25 u, and four hydrogens on each face, which extra anions balance (two H₂O in an oxide). Restraints kept it within 21 Å, the anions apart, and each hydrogen on an anion near its face. That potential, with D3's dispersion, laid the sheet on the film and set the stack's height. Then r²SCAN+rVV10 relaxed its atoms for up to about eight steps at Γ, and r²SCAN at one other k-point lined up the sheet and the film's middle by the potentials at their atoms. The insulator's edges are medians over 6 cells of the glass alone, which PET-MAD quenched and r²SCAN relaxed. They are from PBE0 with 1/ε∞ of exact exchange, in one snapshot of PET-MAD's zero-point and 300 K vibrations. The sheet is cut from the 2H crystal, as r²SCAN+rVV10 relaxes that. Its edges are the free sheet's in HSE06, each moved as spin–orbit coupling moves r²SCAN's. The code is our DFT code, but for the crystal, the spin–orbit shifts and the glass's ε∞, which are VASP's.", "check_against_measurements": {"summary": "This method failed its check, against 20 barriers for holes by photoemission on MoS₂ and WS₂ of one or more layers. A change of insulator was 1.31 eV off (root mean square), where 0.5 was allowed and predicting no change gives 1.28. The values were 1.0 eV off, and the worst, one each of TiO₂ and ZnO, 2.5 eV. Three changes of channel on silica were 0.95 eV off, against 0.57. Six conduction edges by internal photoemission were from 0.4 eV too low to 1.4 eV too high. These figures are from before hydrogen was tethered to the anions in the melt. The channel's gap, which the barrier for electrons subtracts, is unchecked, as are the density, the permittivity and the bonds.", "properties": {}}, "caveats": ["The barriers rest on the dipoles of the film's faces, which the potential and the assumed amount of hydrogen set, and the standard errors leave that out. The potential feels no long-range field, and nothing keeps a film unpolarised. So a stack's barriers are for the film's middle, between faces whose own can differ by 2 eV. An insulator that is grown on a sheet may meet it quite differently, and its screening of the sheet's gap isn't included.", "A stack has a gap if r²SCAN gives it over 0.3 eV at its one k-point. The others are averaged in, and the mean is unsound if they are the majority.", "By our own rule, a cell is partly crystallised if its cations' strongest Bragg peak is over half a perfect crystal's. Glassy ones have 0.15 to 0.4 of it, and some lie between.", "The hybrid's gaps of these glasses can miss those of real films by about 2 eV either way. Silica's is 9.9 eV against a measured 8.9 (Afanas'ev and Stesmans, 2000).", "The quick quench leaves defects in some films, such as molecules of water, or silicon with under four anions."], "against_photoemission": "In this design's estimate for four sheets, against channels of more than one layer, the insulator's conduction edge over the channel's valence edge is 0.44 eV below one group's measured value.", "this_stack": {"electron_barrier_ev": 2.591, "hole_barrier_ev": 5.866, "r2scan_gap_at_one_k_point_ev": 1.512}, "mean_of_all_stacks": {"electron_barrier_ev": 2.482, "hole_barrier_ev": 5.974, "percent_with_a_gap": 100.0}, "partly_crystallised": false, "strongest_bragg_peak_of_the_cations": 0.206, "closest_pair_across_without_hydrogen": {"atoms": "Te–O", "angstrom": 3.17}, "hydrogens_on_no_anion": 0, "oxygens_with_two_or_more_hydrogens": 0, "silicons_with_under_four_anions": 1, "quench_ps": 13.8, "structure_from_learned_potential": {"lattice_angstrom": [[12.271, 0.0, 0.0], [-6.135, 10.627, 0.0], [0.0, 0.0, 27.439]], "sites_fractional": [["Mo", 0.1635, 0.6632, 0.0531], ["Te", 0.8287, 0.3293, 0.9875], ["Te", 0.8293, 0.3293, 0.1185], ["Mo", 0.3303, 0.9956, 0.0534], ["Te", 0.9966, 0.6619, 0.9874], ["Te", 0.9966, 0.6632, 0.1185], ["Mo", 0.163, 0.1632, 0.0529], ["Te", 0.8295, 0.829, 0.9874], ["Te", 0.8297, 0.8304, 0.117], ["Mo", 0.3302, 0.4972, 0.0531], ["Te", 0.9969, 0.1632, 0.987], ["Te", 0.9962, 0.1625, 0.1183], ["Mo", 0.4956, 0.8288, 0.053], ["Te", 0.1627, 0.4957, 0.9878], ["Te", 0.1616, 0.4946, 0.1177], ["Mo", 0.498, 0.3303, 0.0537], ["Te", 0.1641, 0.9961, 0.9879], ["Te", 0.1631, 0.9961, 0.1183], ["Mo", 0.6619, 0.6623, 0.0527], ["Te", 0.332, 0.3309, 0.9885], ["Te", 0.3302, 0.3301, 0.1181], ["Mo", 0.8301, 0.9974, 0.0524], ["Te", 0.4955, 0.6627, 0.9871], ["Te", 0.4964, 0.6627, 0.1187], ["Mo", 0.6626, 0.1629, 0.0532], ["Te", 0.3297, 0.8291, 0.9872], ["Te", 0.33, 0.8287, 0.1189], ["Mo", 0.8296, 0.4966, 0.0533], ["Te", 0.496, 0.1626, 0.9879], ["Te", 0.4968, 0.1628, 0.1188], ["Mo", 0.9969, 0.8293, 0.0527], ["Te", 0.663, 0.4957, 0.9876], ["Te", 0.6636, 0.4979, 0.1191], ["Mo", 0.9954, 0.3283, 0.0529], ["Te", 0.6622, 0.9963, 0.9875], ["Te", 0.6631, 0.9957, 0.1182], ["O", 0.6586, 0.2035, 0.6101], ["Si", 0.2846, 0.6594, 0.6686], ["Si", 0.2463, 0.3191, 0.4143], ["O", 0.972, 0.1472, 0.6675], ["O", 0.7969, 0.6228, 0.5962], ["O", 0.5122, 0.8183, 0.2249], ["Si", 0.4646, 0.8677, 0.8209], ["Si", 0.6356, 0.6522, 0.4593], ["O", 0.7422, 0.25, 0.6957], ["O", 0.4129, 0.2469, 0.4858], ["O", 0.9718, 0.3375, 0.4522], ["O", 0.313, 0.8296, 0.458], ["Si", 0.0084, 0.1094, 0.5316], ["O", 0.6365, 0.908, 0.7144], ["Si", 0.1951, 0.0025, 0.7097], ["O", 0.3798, 0.6078, 0.2861], ["Si", 0.1267, 0.4657, 0.8446], ["Si", 0.4596, 0.2288, 0.5386], ["O", 0.6326, 0.7018, 0.7494], ["O", 0.9757, 0.0964, 0.8459], ["Si", 0.8045, 0.8626, 0.5197], ["O", 0.5421, 0.5252, 0.4897], ["Si", 0.8774, 0.0786, 0.8024], ["O", 0.991, 0.4302, 0.8691], ["Si", 0.4624, 0.2777, 0.2891], ["Si", 0.534, 0.9056, 0.6763], ["O", 0.9487, 0.4903, 0.5088], ["O", 0.6453, 0.2533, 0.7878], ["Si", 0.8994, 0.6003, 0.6243], ["O", 0.3888, 0.0597, 0.4383], ["O", 0.251, 0.6913, 0.6149], ["Si", 0.2486, 0.5093, 0.2569], ["O", 0.2472, 0.5693, 0.8744], ["O", 0.2889, 0.6049, 0.4612], ["O", 0.3135, 0.2347, 0.4052], ["O", 0.1801, 0.3195, 0.7135], ["O", 0.2703, 0.6251, 0.2192], ["O", 0.1764, 0.6772, 0.5241], ["O", 0.7895, 0.0495, 0.3181], ["O", 0.7638, 0.7347, 0.49], ["O", 0.3397, 0.6904, 0.3725], ["Si", 0.2949, 0.2865, 0.2492], ["O", 0.6727, 0.8117, 0.2967], ["O", 0.4995, 0.3622, 0.5642], ["Si", 0.5038, 0.9097, 0.5724], ["O", 0.1703, 0.7667, 0.3561], ["O", 0.9337, 0.7123, 0.3795], ["Si", 0.1264, 0.2032, 0.8453], ["O", 0.4251, 0.3143, 0.7496], ["Si", 0.6976, 0.6487, 0.7124], ["O", 0.8354, 0.4641, 0.6509], ["Si", 0.6107, 0.1872, 0.6661], ["Si", 0.7457, 0.9102, 0.3418], ["O", 0.2117, 0.1898, 0.8026], ["O", 0.4505, 0.1489, 0.3142], ["O", 0.4143, 0.9275, 0.3719], ["O", 0.3432, 0.8047, 0.29], ["Si", 0.3001, 0.987, 0.6026], ["O", 0.0907, 0.867, 0.731], ["O", 0.0876, 0.3797, 0.5344], ["Si", 0.0635, 0.5461, 0.7443], ["O", 0.9822, 0.5413, 0.3411], ["Si", 0.3395, 0.1944, 0.7836], ["Si", 0.386, 0.7284, 0.2548], ["Si", 0.807, 0.7168, 0.3689], ["O", 0.845, 0.1424, 0.4021], ["O", 0.9898, 0.733, 0.5086], ["Si", 0.7091, 0.6876, 0.6029], ["O", 0.1682, 0.6242, 0.7038], ["O", 0.7736, 0.9328, 0.7913], ["O", 0.7998, 0.152, 0.8158], ["O", 0.6902, 0.6381, 0.4067], ["O", 0.9531, 0.9604, 0.5283], ["O", 0.9253, 0.3038, 0.3311], ["O", 0.5465, 0.2665, 0.3998], ["O", 0.9734, 0.1455, 0.7583], ["O", 0.9711, 0.7081, 0.665], ["O", 0.7562, 0.6546, 0.3156], ["O", 0.7101, 0.7158, 0.6606], ["Si", 0.4873, 0.4815, 0.5455], ["Si", 0.4149, 0.2024, 0.431], ["O", 0.3481, 0.1146, 0.5706], ["Si", 0.0334, 0.663, 0.3778], ["O", 0.1574, 0.2026, 0.5412], ["O", 0.6605, 0.8988, 0.3878], ["O", 0.3992, 0.787, 0.6922], ["O", 0.9982, 0.6299, 0.7558], ["O", 0.4253, 0.7919, 0.5338], ["O", 0.2645, 0.3966, 0.2341], ["O", 0.5519, 0.9586, 0.4511], ["O", 0.5577, 0.8749, 0.6207], ["O", 0.684, 0.191, 0.3478], ["Si", 0.5785, 0.2754, 0.837], ["O", 0.2357, 0.3516, 0.4699], ["O", 0.9374, 0.3242, 0.6309], ["Si", 0.0039, 0.2403, 0.6217], ["O", 0.843, 0.8655, 0.3627], ["O", 0.6309, 0.418, 0.8549], ["O", 0.1378, 0.3393, 0.8419], ["O", 0.1678, 0.1586, 0.2335], ["Si", 0.0653, 0.1732, 0.7126], ["O", 0.1807, 0.8566, 0.5835], ["O", 0.3015, 0.0682, 0.7524], ["O", 0.1833, 0.1818, 0.8958], ["O", 0.9757, 0.1407, 0.4783], ["O", 0.5683, 0.5923, 0.5838], ["O", 0.3853, 0.3723, 0.6627], ["Si", 0.2058, 0.3502, 0.5268], ["O", 0.3481, 0.8137, 0.8531], ["Si", 0.6461, 0.8354, 0.7618], ["O", 0.0141, 0.6087, 0.593], ["O", 0.6223, 0.0284, 0.5468], ["O", 0.1248, 0.5205, 0.7912], ["O", 0.5354, 0.039, 0.6818], ["O", 0.4263, 0.2081, 0.8314], ["O", 0.834, 0.6964, 0.7375], ["Si", 0.0186, 0.6342, 0.4894], ["Si", 0.9563, 0.3641, 0.5089], ["Si", 0.6686, 0.151, 0.8184], ["O", 0.3251, 0.4633, 0.392], ["Si", 0.9773, 0.2172, 0.4312], ["Si", 0.4901, 0.3601, 0.6962], ["O", 0.4223, 0.2789, 0.231], ["O", 0.9438, 0.1464, 0.5757], ["O", 0.6145, 0.4974, 0.7048], ["Si", 0.8075, 0.1722, 0.3491], ["Si", 0.0388, 0.447, 0.3361], ["Si", 0.2739, 0.5611, 0.4033], ["O", 0.5707, 0.5893, 0.25], ["O", 0.3147, 0.5446, 0.6671], ["O", 0.6075, 0.3609, 0.3102], ["O", 0.4137, 0.9573, 0.5958], ["O", 0.0546, 0.6293, 0.4326], ["Si", 0.6315, 0.8845, 0.4458], ["O", 0.8206, 0.2583, 0.5326], ["O", 0.6276, 0.1928, 0.87], ["O", 0.7979, 0.759, 0.2283], ["Si", 0.6774, 0.1791, 0.5533], ["O", 0.341, 0.4492, 0.5505], ["O", 0.1253, 0.084, 0.7047], ["Si", 0.8712, 0.3634, 0.6735], ["O", 0.2635, 0.0034, 0.6585], ["Si", 0.4233, 0.9506, 0.4302], ["Si", 0.3128, 0.7953, 0.3479], ["Si", 0.2641, 0.3942, 0.6655], ["O", 0.3461, 0.3031, 0.3059], ["O", 0.1217, 0.4643, 0.287], ["O", 0.7416, 0.932, 0.4873], ["O", 0.1307, 0.4824, 0.3826], ["O", 0.7522, 0.8187, 0.5747], ["O", 0.0977, 0.2436, 0.3968], ["Si", 0.311, 0.7251, 0.4938], ["Si", 0.5826, 0.2387, 0.3459], ["Si", 0.9743, 0.726, 0.7231], ["O", 0.9627, 0.414, 0.7203], ["Si", 0.1551, 0.7144, 0.5813], ["O", 0.5535, 0.0103, 0.8055], ["O", 0.5237, 0.7901, 0.7981], ["O", 0.5598, 0.7306, 0.4529], ["O", 0.58, 0.2123, 0.5261], ["O", 0.5298, 0.2592, 0.6751], ["O", 0.1593, 0.3315, 0.6216], ["Si", 0.6979, 0.701, 0.2732], ["H", 0.4951, 0.5805, 0.2657], ["H", 0.8851, 0.806, 0.2372], ["H", 0.1784, 0.0866, 0.229], ["H", 0.5884, 0.8532, 0.2444], ["H", 0.2808, 0.6592, 0.8666], ["H", 0.9591, 0.3674, 0.8944], ["H", 0.7211, 0.4698, 0.856], ["H", 0.264, 0.1877, 0.8914]]}, "structure_after_r2scan": {"lattice_angstrom": [[12.271, 0.0, 0.0], [-6.135, 10.627, 0.0], [0.0, 0.0, 27.439]], "sites_fractional": [["Mo", 0.1563, 0.6341, 0.0543], ["Te", 0.8303, 0.3087, 0.9911], ["Te", 0.8292, 0.3078, 0.1171], ["Mo", 0.3316, 0.9833, 0.0543], ["Te", 0.9982, 0.6412, 0.9868], ["Te", 0.9981, 0.6427, 0.121], ["Mo", 0.1553, 0.1338, 0.0542], ["Te", 0.8304, 0.807, 0.9905], ["Te", 0.8332, 0.8098, 0.1153], ["Mo", 0.3306, 0.483, 0.0547], ["Te", 0.996, 0.1409, 0.9871], ["Te", 0.995, 0.1396, 0.1211], ["Mo", 0.5037, 0.8076, 0.0542], ["Te", 0.1623, 0.4726, 0.9881], ["Te", 0.1605, 0.472, 0.1204], ["Mo", 0.5082, 0.3082, 0.0555], ["Te", 0.1656, 0.9765, 0.9869], ["Te", 0.1638, 0.9749, 0.1207], ["Mo", 0.6562, 0.6338, 0.0543], ["Te", 0.3348, 0.3097, 0.9941], ["Te", 0.3309, 0.3082, 0.1166], ["Mo", 0.8301, 0.9817, 0.0532], ["Te", 0.4965, 0.6411, 0.9873], ["Te", 0.4974, 0.6416, 0.1214], ["Mo", 0.6563, 0.1339, 0.0538], ["Te", 0.33, 0.8082, 0.9912], ["Te", 0.3305, 0.8086, 0.117], ["Mo", 0.8315, 0.4835, 0.0543], ["Te", 0.4973, 0.1419, 0.9873], ["Te", 0.4985, 0.1403, 0.1219], ["Mo", 0.0064, 0.8085, 0.0532], ["Te", 0.6644, 0.4749, 0.9877], ["Te", 0.6661, 0.4768, 0.1219], ["Mo", 0.0017, 0.3055, 0.0543], ["Te", 0.6623, 0.9739, 0.9867], ["Te", 0.6645, 0.9745, 0.1204], ["O", 0.6577, 0.2094, 0.6085], ["Si", 0.2835, 0.6668, 0.6684], ["Si", 0.2477, 0.3247, 0.413], ["O", 0.9728, 0.1529, 0.6659], ["O", 0.7959, 0.6293, 0.5949], ["O", 0.5109, 0.809, 0.2266], ["Si", 0.4711, 0.8647, 0.8347], ["Si", 0.6383, 0.6585, 0.4589], ["O", 0.7444, 0.2572, 0.6933], ["O", 0.4109, 0.2514, 0.4861], ["O", 0.974, 0.3419, 0.4514], ["O", 0.3148, 0.835, 0.4585], ["Si", 0.0115, 0.1145, 0.5304], ["O", 0.6359, 0.9175, 0.7152], ["Si", 0.1951, 0.0063, 0.7092], ["O", 0.3655, 0.6059, 0.289], ["Si", 0.1216, 0.463, 0.8415], ["Si", 0.4613, 0.235, 0.5383], ["O", 0.6273, 0.7079, 0.7482], ["O", 0.9811, 0.0912, 0.844], ["Si", 0.8062, 0.8688, 0.5197], ["O", 0.5447, 0.5297, 0.4884], ["Si", 0.8809, 0.0788, 0.8028], ["O", 0.9856, 0.4292, 0.8644], ["Si", 0.4647, 0.2895, 0.2907], ["Si", 0.535, 0.9135, 0.676], ["O", 0.9506, 0.4945, 0.5084], ["O", 0.6287, 0.2106, 0.7827], ["Si", 0.898, 0.6065, 0.6231], ["O", 0.3884, 0.0643, 0.4391], ["O", 0.2503, 0.6969, 0.6142], ["Si", 0.2405, 0.5089, 0.2562], ["O", 0.2444, 0.5568, 0.8721], ["O", 0.2893, 0.6089, 0.4612], ["O", 0.3145, 0.2397, 0.4051], ["O", 0.1787, 0.3227, 0.7124], ["O", 0.2662, 0.627, 0.2195], ["O", 0.1772, 0.682, 0.5237], ["O", 0.7865, 0.0521, 0.3187], ["O", 0.7648, 0.7399, 0.4908], ["O", 0.3446, 0.6999, 0.374], ["Si", 0.2956, 0.29, 0.2492], ["O", 0.6696, 0.8083, 0.3004], ["O", 0.5037, 0.3697, 0.5635], ["Si", 0.5055, 0.9149, 0.5721], ["O", 0.1734, 0.7726, 0.3566], ["O", 0.941, 0.7235, 0.3828], ["Si", 0.1282, 0.2067, 0.8439], ["O", 0.4204, 0.3163, 0.7467], ["Si", 0.694, 0.6548, 0.7123], ["O", 0.8343, 0.469, 0.6482], ["Si", 0.6115, 0.1946, 0.6649], ["Si", 0.7458, 0.9134, 0.3426], ["O", 0.2148, 0.1913, 0.8022], ["O", 0.4512, 0.1588, 0.3159], ["O", 0.4162, 0.935, 0.3721], ["O", 0.3453, 0.8103, 0.2901], ["Si", 0.3017, 0.9925, 0.6022], ["O", 0.0892, 0.8707, 0.7301], ["O", 0.0891, 0.3841, 0.5335], ["Si", 0.0625, 0.5529, 0.7428], ["O", 0.9813, 0.5473, 0.3422], ["Si", 0.3421, 0.198, 0.7827], ["Si", 0.3816, 0.7274, 0.2553], ["Si", 0.8158, 0.7287, 0.3696], ["O", 0.8451, 0.1449, 0.4024], ["O", 0.9915, 0.7365, 0.5082], ["Si", 0.7086, 0.6944, 0.6024], ["O", 0.1683, 0.6378, 0.7033], ["O", 0.772, 0.9344, 0.7916], ["O", 0.8107, 0.1575, 0.818], ["O", 0.6953, 0.6482, 0.4064], ["O", 0.9552, 0.9652, 0.5278], ["O", 0.9223, 0.3086, 0.3334], ["O", 0.5485, 0.2717, 0.4018], ["O", 0.9704, 0.1419, 0.7564], ["O", 0.9669, 0.7129, 0.6643], ["O", 0.7747, 0.6697, 0.3158], ["O", 0.7073, 0.7209, 0.6599], ["Si", 0.4895, 0.4875, 0.5442], ["Si", 0.4148, 0.2071, 0.4314], ["O", 0.3515, 0.1217, 0.5711], ["Si", 0.0369, 0.6699, 0.3786], ["O", 0.1605, 0.2077, 0.5403], ["O", 0.6599, 0.903, 0.3885], ["O", 0.4001, 0.7939, 0.6904], ["O", 0.9908, 0.6311, 0.7542], ["O", 0.4266, 0.7957, 0.5339], ["O", 0.2591, 0.3968, 0.2353], ["O", 0.5527, 0.9642, 0.4516], ["O", 0.5612, 0.883, 0.6205], ["O", 0.682, 0.1942, 0.3492], ["Si", 0.5911, 0.2848, 0.8249], ["O", 0.2353, 0.3559, 0.4687], ["O", 0.937, 0.329, 0.6278], ["Si", 0.0051, 0.246, 0.6203], ["O", 0.8477, 0.8764, 0.3648], ["O", 0.6476, 0.4341, 0.8193], ["O", 0.1292, 0.3359, 0.8335], ["O", 0.1715, 0.1596, 0.2344], ["Si", 0.0647, 0.1759, 0.7115], ["O", 0.1824, 0.8637, 0.5817], ["O", 0.3022, 0.071, 0.7513], ["O", 0.1817, 0.1975, 0.8964], ["O", 0.9794, 0.1448, 0.477], ["O", 0.5687, 0.6002, 0.582], ["O", 0.3856, 0.3807, 0.6608], ["Si", 0.2074, 0.3549, 0.5256], ["O", 0.3473, 0.8009, 0.8622], ["Si", 0.6429, 0.8418, 0.7624], ["O", 0.0142, 0.6165, 0.5923], ["O", 0.6231, 0.0335, 0.546], ["O", 0.1221, 0.5252, 0.7891], ["O", 0.5353, 0.0464, 0.6803], ["O", 0.4384, 0.2177, 0.8273], ["O", 0.8313, 0.7042, 0.737], ["Si", 0.0225, 0.6388, 0.4893], ["Si", 0.9575, 0.3679, 0.5081], ["Si", 0.6795, 0.1538, 0.8262], ["O", 0.3275, 0.4698, 0.3917], ["Si", 0.9792, 0.2215, 0.4302], ["Si", 0.489, 0.3664, 0.6947], ["O", 0.4275, 0.2892, 0.2327], ["O", 0.9465, 0.1523, 0.574], ["O", 0.613, 0.5038, 0.7038], ["Si", 0.8052, 0.1751, 0.3498], ["Si", 0.0366, 0.4521, 0.3357], ["Si", 0.2758, 0.5674, 0.4026], ["O", 0.5453, 0.5582, 0.2784], ["O", 0.3102, 0.5496, 0.6673], ["O", 0.6097, 0.3699, 0.313], ["O", 0.4142, 0.9615, 0.5948], ["O", 0.0595, 0.6339, 0.4329], ["Si", 0.6324, 0.8901, 0.4463], ["O", 0.8205, 0.2623, 0.5311], ["O", 0.6607, 0.2423, 0.8674], ["O", 0.7321, 0.7122, 0.2243], ["Si", 0.6775, 0.1841, 0.5522], ["O", 0.343, 0.4542, 0.5489], ["O", 0.1266, 0.0885, 0.7025], ["Si", 0.8725, 0.3698, 0.6706], ["O", 0.2636, 0.0057, 0.658], ["Si", 0.4243, 0.9564, 0.4304], ["Si", 0.3162, 0.8024, 0.3478], ["Si", 0.2629, 0.3999, 0.665], ["O", 0.3436, 0.3075, 0.3069], ["O", 0.1118, 0.4648, 0.2854], ["O", 0.7436, 0.9385, 0.4875], ["O", 0.1336, 0.4895, 0.381], ["O", 0.7545, 0.8269, 0.5749], ["O", 0.0991, 0.2493, 0.3953], ["Si", 0.3126, 0.7294, 0.4936], ["Si", 0.583, 0.2457, 0.3471], ["Si", 0.9706, 0.7309, 0.7225], ["O", 0.9673, 0.4222, 0.7162], ["Si", 0.1554, 0.721, 0.5806], ["O", 0.5724, 0.0093, 0.8376], ["O", 0.5204, 0.7989, 0.7978], ["O", 0.5614, 0.7363, 0.4539], ["O", 0.5801, 0.2169, 0.5245], ["O", 0.5313, 0.2677, 0.6731], ["O", 0.1602, 0.3378, 0.6203], ["Si", 0.6794, 0.6851, 0.2795], ["H", 0.4747, 0.5695, 0.2881], ["H", 0.8136, 0.7839, 0.2176], ["H", 0.1828, 0.0896, 0.2262], ["H", 0.5863, 0.8564, 0.2458], ["H", 0.2768, 0.6486, 0.87], ["H", 0.9612, 0.3926, 0.8965], ["H", 0.7345, 0.4895, 0.8278], ["H", 0.2682, 0.2581, 0.9043]]}, "definitions": "The barrier for holes is the channel's valence edge less the insulator's, and that for electrons is the insulator's conduction edge less the channel's. By our own rule, the glass's valence edge passes over one filled level for every 20 anions, which in oxides usually puts it 0.2 to 0.7 eV under the highest, and with nitrogen can put it further. Its conduction edge passes over up to as many empty levels that are spread over fewer than ten atoms.", "run_times": ["r²SCAN and HSE06 on the channel in our DFT code, 2 runs (3 to 12 atoms): 17 to 235 s each on 16 vCPUs (AMD EPYC, Intel Xeon).", "melt, quench and vibrations of the glass with PET-MAD, 6 runs (117 atoms): 2,438 to 2,602 s each on 4 vCPUs (AMD EPYC).", "r²SCAN relaxation of the glass in our DFT code, 6 runs (117 atoms): 114 to 294 s each on 16 vCPUs (AMD EPYC, Intel Xeon).", "levels of the glass in our DFT code, once with HSE06 and twice with dielectric-dependent PBE0, 6 runs (117 atoms): 205 to 374 s each on 16 vCPUs (AMD EPYC, Intel Xeon).", "melt and quench of the film with PET-MAD, 16 runs (171 atoms): 975 to 2,880 s each on 4 vCPUs (AMD EPYC, Intel Xeon).", "relaxation of the sheet on the film with PET-MAD and D3, 16 runs (207 atoms): 153 to 1,150 s each on 4 vCPUs (AMD EPYC, Intel Xeon).", "r²SCAN+rVV10 relaxation of the stack in our DFT code, 16 runs (207 atoms): 90 to 247 s each on 16 vCPUs (AMD EPYC, Intel Xeon)."]}